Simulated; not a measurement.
{"series": "The ions of MoH₅₋ₙFₙ, in the gas", "what_changes": "the number of H ligands that F replaces, n", "about": "These values are gathered from the members' own records, and the series may have further members that aren't given here. A pair of members is compared in the methods that have both. The methods disagree on it if two put it in opposite orders, each by more than any stated margin, and it's otherwise too close to tell if one is within that margin. Signs are counted likewise. A percentage is null where the mean size is within the margin. Agreement between methods doesn't show that they're right.", "quantities": [{"quantity": "the vertical ionisation energy, in eV", "methods_and_checks": ["Single points in PySCF, in a triple-zeta basis with diffuse functions (quadruple zeta for CCSD(T)), on ωB97X-D3(BJ) structures, with a shared spin–orbit shift and, unless the value is vertical, zero-point energy. A member may never have been made. The check that follows covers only the members that are marked as within it. On 24 measured vertical ionisation energies of transition metals' compounds (d⁰ and d¹⁰ halides and oxides, metallocenes and two carbonyls), ωB97M-V is off by a mean of 0.22 eV (2.3%), which passes the limit of 5% that was set beforehand, as do its trends."], "members": [{"member": "MoH5", "ωB97M-V": 8.97, "PBE0-D3(BJ)": 9.04, "r²SCAN-D4": 9.07, "B2GP-PLYP-D3(BJ)": 9.0, "CCSD(T)": 8.97}, {"member": "MoH2F3", "ωB97M-V": 9.78, "PBE0-D3(BJ)": 9.75, "r²SCAN-D4": 9.47, "B2GP-PLYP-D3(BJ)": 9.65, "CCSD(T)": 9.7}, {"member": "MoHF4", "note": "CCSD(T) is unsure, since its triples move it by 0.65 eV for this value.", "ωB97M-V": 10.42, "PBE0-D3(BJ)": 10.31, "r²SCAN-D4": 9.87, "B2GP-PLYP-D3(BJ)": 10.12, "CCSD(T)": 10.21}, {"member": "MoF5", "note": "CCSD(T) is unsure, since its triples move it by 0.86 eV for this value.", "ωB97M-V": 10.62, "PBE0-D3(BJ)": 10.45, "r²SCAN-D4": 9.87, "B2GP-PLYP-D3(BJ)": 10.19, "CCSD(T)": 10.38}], "agreement": {"margin": 0.05, "all methods": {"on_each_member's_sign": {"agree": 4, "disagree": 0}, "on_each_pair's_order": {"agree": 5, "disagree": 0, "too_close_to_tell": 1}}, "PBE0-D3(BJ) against ωB97M-V": {"on_each_member's_sign": {"agree": 4, "disagree": 0}, "on_each_pair's_order": {"agree": 6, "disagree": 0}, "mean_difference": -0.06, "mean_absolute_difference_as_percent_of_the_mean_size": 1.0, "mean_absolute_difference_in_changes_between_members_as_percent_of_their_mean_size": 14.3}, "r²SCAN-D4 against ωB97M-V": {"on_each_member's_sign": {"agree": 4, "disagree": 0}, "on_each_pair's_order": {"agree": 5, "disagree": 0, "too_close_to_tell": 1}, "mean_difference": -0.377, "mean_absolute_difference_as_percent_of_the_mean_size": 4.3, "mean_absolute_difference_in_changes_between_members_as_percent_of_their_mean_size": 49.9}, "B2GP-PLYP-D3(BJ) against ωB97M-V": {"on_each_member's_sign": {"agree": 4, "disagree": 0}, "on_each_pair's_order": {"agree": 6, "disagree": 0}, "mean_difference": -0.208, "mean_absolute_difference_as_percent_of_the_mean_size": 2.2, "mean_absolute_difference_in_changes_between_members_as_percent_of_their_mean_size": 27.7}, "CCSD(T) against ωB97M-V": {"on_each_member's_sign": {"agree": 4, "disagree": 0}, "on_each_pair's_order": {"agree": 6, "disagree": 0}, "mean_difference": -0.132, "mean_absolute_difference_as_percent_of_the_mean_size": 1.3, "mean_absolute_difference_in_changes_between_members_as_percent_of_their_mean_size": 15.2}}}, {"quantity": "the adiabatic ionisation energy, in eV", "methods_and_checks": ["Single points in PySCF, in a triple-zeta basis with diffuse functions (quadruple zeta for CCSD(T)), on ωB97X-D3(BJ) structures, with a shared spin–orbit shift and, unless the value is vertical, zero-point energy. A member may never have been made. Each ion has the lowest form that any start reached. Other isomers weren't searched for, and may lie lower. The check that follows covers only the members that are marked as within it. On 23 measured adiabatic ionisation energies of transition metals' compounds (small oxides, carbonyls, Cp compounds and three monofluorides), ωB97M-V is off by a mean of 0.22 eV (2.9%), which passes the limit of 5% that was set beforehand, as do its trends."], "members": [{"member": "MoH5", "note": "MoH5⁺ has 2 new H–H contacts at a bonding distance (0.86 Å). So this value isn't comparable with an intact ion's.", "ωB97M-V": 7.37, "PBE0-D3(BJ)": 7.45, "r²SCAN-D4": 7.69, "B2GP-PLYP-D3(BJ)": 7.42, "CCSD(T)": 7.52}, {"member": "MoH2F3", "note": "MoH2F3⁺ has 1 new H–H contact at a bonding distance (0.79 Å). So this value isn't comparable with an intact ion's.", "ωB97M-V": 8.77, "PBE0-D3(BJ)": 8.76, "r²SCAN-D4": 8.76, "B2GP-PLYP-D3(BJ)": 8.74, "CCSD(T)": 8.86}, {"member": "MoHF4", "note": "MoHF4⁺ has 1 stretched or broken Mo–H bond (2.77 Å) and 1 new F–H contact at a bonding distance (0.94 Å). So this value isn't comparable with an intact ion's. In ωB97M-V, MoHF4⁺ is a mixture of spins (⟨S²⟩ is 0.98, against 0.00 for a pure singlet), and no energy is corrected for that. The run of MoHF4⁺ with spin–orbit coupling didn't converge in its own spin, so its values lack that shift.", "ωB97M-V": 9.24, "PBE0-D3(BJ)": 9.31, "r²SCAN-D4": 9.58, "B2GP-PLYP-D3(BJ)": 9.36, "CCSD(T)": 9.36}, {"member": "MoF5", "ωB97M-V": 10.23, "PBE0-D3(BJ)": 10.07, "r²SCAN-D4": 9.68, "B2GP-PLYP-D3(BJ)": 9.97, "CCSD(T)": 10.1}], "agreement": {"margin": 0.05, "all methods": {"on_each_member's_sign": {"agree": 4, "disagree": 0}, "on_each_pair's_order": {"agree": 6, "disagree": 0}}, "PBE0-D3(BJ) against ωB97M-V": {"on_each_member's_sign": {"agree": 4, "disagree": 0}, "on_each_pair's_order": {"agree": 6, "disagree": 0}, "mean_difference": -0.005, "mean_absolute_difference_as_percent_of_the_mean_size": 0.9, "mean_absolute_difference_in_changes_between_members_as_percent_of_their_mean_size": 8.8}, "r²SCAN-D4 against ωB97M-V": {"on_each_member's_sign": {"agree": 4, "disagree": 0}, "on_each_pair's_order": {"agree": 6, "disagree": 0}, "mean_difference": 0.025, "mean_absolute_difference_as_percent_of_the_mean_size": 3.4, "mean_absolute_difference_in_changes_between_members_as_percent_of_their_mean_size": 33.1}, "B2GP-PLYP-D3(BJ) against ωB97M-V": {"on_each_member's_sign": {"agree": 4, "disagree": 0}, "on_each_pair's_order": {"agree": 6, "disagree": 0}, "mean_difference": -0.03, "mean_absolute_difference_as_percent_of_the_mean_size": 1.3, "mean_absolute_difference_in_changes_between_members_as_percent_of_their_mean_size": 13.5}, "CCSD(T) against ωB97M-V": {"on_each_member's_sign": {"agree": 4, "disagree": 0}, "on_each_pair's_order": {"agree": 6, "disagree": 0}, "mean_difference": 0.0575, "mean_absolute_difference_as_percent_of_the_mean_size": 1.4, "mean_absolute_difference_in_changes_between_members_as_percent_of_their_mean_size": 9.6}}}, {"quantity": "the adiabatic electron affinity, in eV", "methods_and_checks": ["Single points in PySCF, in a triple-zeta basis with diffuse functions (quadruple zeta for CCSD(T)), on ωB97X-D3(BJ) structures, with a shared spin–orbit shift and, unless the value is vertical, zero-point energy. A member may never have been made. Each ion has the lowest form that any start reached. Other isomers weren't searched for, and may lie lower. The check that follows covers only the members that are marked as within it. On 36 measured adiabatic electron affinities of transition metals' compounds (mostly oxides and carbonyls, with only two halides), ωB97M-V is off by a mean of 0.20 eV (9.8%), which passes the limit of 12% that was set beforehand, as do its trends."], "members": [{"member": "MoH5", "ωB97M-V": 1.6, "PBE0-D3(BJ)": 1.49, "r²SCAN-D4": 1.48, "B2GP-PLYP-D3(BJ)": 1.46, "CCSD(T)": 1.56}, {"member": "MoH2F3", "ωB97M-V": 2.22, "PBE0-D3(BJ)": 2.09, "r²SCAN-D4": 2.04, "B2GP-PLYP-D3(BJ)": 2.16, "CCSD(T)": 2.22}, {"member": "MoHF4", "ωB97M-V": 3.21, "PBE0-D3(BJ)": 3.07, "r²SCAN-D4": 2.88, "B2GP-PLYP-D3(BJ)": 3.14, "CCSD(T)": 3.23}, {"member": "MoF5", "ωB97M-V": 3.35, "PBE0-D3(BJ)": 3.17, "r²SCAN-D4": 2.88, "B2GP-PLYP-D3(BJ)": 3.25, "CCSD(T)": 3.36}], "agreement": {"margin": 0.05, "all methods": {"on_each_member's_sign": {"agree": 4, "disagree": 0}, "on_each_pair's_order": {"agree": 5, "disagree": 0, "too_close_to_tell": 1}}, "PBE0-D3(BJ) against ωB97M-V": {"on_each_member's_sign": {"agree": 4, "disagree": 0}, "on_each_pair's_order": {"agree": 6, "disagree": 0}, "mean_difference": -0.14, "mean_absolute_difference_as_percent_of_the_mean_size": 5.4, "mean_absolute_difference_in_changes_between_members_as_percent_of_their_mean_size": 3.5}, "r²SCAN-D4 against ωB97M-V": {"on_each_member's_sign": {"agree": 4, "disagree": 0}, "on_each_pair's_order": {"agree": 5, "disagree": 0, "too_close_to_tell": 1}, "mean_difference": -0.275, "mean_absolute_difference_as_percent_of_the_mean_size": 10.6, "mean_absolute_difference_in_changes_between_members_as_percent_of_their_mean_size": 19.2}, "B2GP-PLYP-D3(BJ) against ωB97M-V": {"on_each_member's_sign": {"agree": 4, "disagree": 0}, "on_each_pair's_order": {"agree": 6, "disagree": 0}, "mean_difference": -0.0925, "mean_absolute_difference_as_percent_of_the_mean_size": 3.6, "mean_absolute_difference_in_changes_between_members_as_percent_of_their_mean_size": 4.3}, "CCSD(T) against ωB97M-V": {"on_each_member's_sign": {"agree": 4, "disagree": 0}, "on_each_pair's_order": {"agree": 6, "disagree": 0}, "mean_difference": -0.0025, "mean_absolute_difference_as_percent_of_the_mean_size": 0.7, "mean_absolute_difference_in_changes_between_members_as_percent_of_their_mean_size": 3.0}}}, {"quantity": "the peak of the total cross section for ionisation by electrons, in Å²", "methods_and_checks": ["The binary-encounter-Bethe (BEB) model, on PySCF's Hartree–Fock orbitals with its threshold moved to DFT's ionisation energy, or on G₀W₀'s levels from ωB97X-D3(BJ). Both have core potentials beyond Ne. On 1 measured peak cross section of a transition metal's compound, BEB on Hartree–Fock's levels is off by 0.30 Å² (2.0%), but that is too few to judge."], "members": [{"member": "MoH5", "BEB on Hartree–Fock's levels": 7.52, "BEB on G₀W₀'s levels": 8.38}, {"member": "MoH2F3", "BEB on Hartree–Fock's levels": 7.49, "BEB on G₀W₀'s levels": 9.04}, {"member": "MoHF4", "BEB on Hartree–Fock's levels": 7.58, "BEB on G₀W₀'s levels": 9.38}, {"member": "MoF5", "BEB on Hartree–Fock's levels": 7.88, "BEB on G₀W₀'s levels": 9.94}], "agreement": {"BEB on G₀W₀'s levels against BEB on Hartree–Fock's levels": {"on_each_member's_sign": {"agree": 4, "disagree": 0}, "on_each_pair's_order": {"agree": 5, "disagree": 1}, "mean_difference": 1.57, "mean_absolute_difference_as_percent_of_the_mean_size": 20.6, "mean_absolute_difference_in_changes_between_members_as_percent_of_their_mean_size": 313.0}}}, {"quantity": "the mean static electronic polarisability, in Å³", "methods_and_checks": ["ωB97M-V without its VV10 term, in PySCF, with all electrons in x2c-TZVPPall and diffuse functions. The polarisability is the electronic part alone, from the dipole in small static fields. The check that follows covers only the members that are marked as within it. On 16 measured polarisabilities (of hydrides, halides, three metallocenes and OsO4), ωB97M-V is off by a mean of 0.31 Å³ (3.6%), which passes the limit of 6% that was set beforehand, as do its trends."], "members": [{"member": "MoH5", "ωB97M-V": 7.39}, {"member": "MoH2F3", "ωB97M-V": 6.18}, {"member": "MoHF4", "ωB97M-V": 6.43}, {"member": "MoF5", "ωB97M-V": 6.38}]}]}